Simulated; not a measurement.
{"formula": "CaHg2", "space_group": "P6/mmm", "property": "relaxed structure and formation energy", "method": {"name": "r²SCAN", "program": "our DFT code", "known_error": "On alloys and other crystals with few anions or none in our tests, it missed measured formation enthalpies by 0.05 eV per atom and volumes by 1.5% on average. Its competing phases and elements may have used one too. Put on one zero, their energies agreed within 0.13 meV per atom in nine of ten, but about one magnetic run in fifty ended in another state."}, "notes": ["A learned potential took the relaxation's first steps, and DFT finished it. No distortion of lower symmetry was looked for, except any that an order of spins or orbitals brings, so the crystal may be unstable against one.", "The values with spin–orbit coupling rest on a further run, with no atom moved. All the others leave it out. In our tests on six compounds, our DFT code and VASP differed by 0.01 eV per atom on average in the coupling's effect on the formation energy.", "The hull is built from a list of measured and predicted phases of these elements, in the same method. Most of those were relaxed by a learned potential and then loosely by DFT, which in a few left the potential's cell as it was.", "The states at the Fermi level are averaged over about 0.1 eV.", "The formation energy is relative to fcc Ca and solid Hg.", "The relaxed crystal is itself among the listed phases, one from the Materials Project."], "caution": "Some of these results are doubtful; see the notes after them.", "structure": {"cell": {"a": 4.94, "c": 3.576}, "sites": [["Ca", "1a", 0, 0, 0], ["Hg", "2d", "1/3", "2/3", 0.5]], "relaxed_in": "r²SCAN", "before_relaxation": {"source": "a calculated one from the Materials Project", "space_group": "P6/mmm", "cell": {"a": 4.95, "c": 3.582}, "sites": [["Ca", "1a", 0, 0, 0], ["Hg", "2d", "1/3", "2/3", 0.5]]}}, "values": {"formation_energy_eV_per_atom": -0.529, "energy_above_hull_meV_per_atom": 0, "cohesive_energy_eV_per_atom": 1.53, "band_gap_eV": 0.0, "states_at_fermi_level_per_eV_per_atom": 0.42, "unenhanced_sommerfeld_coefficient_mJ_per_K2_per_mol_of_atoms": 0.99, "density_g_per_cm3": 9.69, "volume_Å3_per_atom": 25.2, "magnetic_order": "none", "formation_energy_with_spin_orbit_eV_per_atom": -0.598, "band_gap_with_spin_orbit_eV": 0.0, "states_at_fermi_level_with_spin_orbit_per_eV_per_atom": 0.41, "dimensions_of_bonding": 3, "is_polar": false, "nearest_neighbours_Å": {"Hg–Hg": 2.85, "Ca–Hg": 3.37}, "neighbours": {"Ca": "12 Hg at 3.37 Å and 2 Ca at 3.58 Å", "Hg": "3 Hg at 2.85 Å and 6 Ca at 3.37 Å"}, "lowest_mixture_of_other_formulas": [{"formula": "Ca3Hg5", "space_group": "Cmcm", "share_of_atoms": 0.667, "formation_energy_eV_per_atom": -0.522, "structure_is_from": "Alexandria"}, {"formula": "CaHg3", "space_group": "P6_3/mmc", "share_of_atoms": 0.333, "formation_energy_eV_per_atom": -0.435, "structure_is_from": "the Materials Project"}], "energy_above_that_mixture_meV_per_atom": -35}, "measured": ["Measured on CaHg2 (phase not stated): formation enthalpy -169 kJ/mol (298 K, Knudsen effusion mass spectrometry)."], "notes_on_the_results": {"notes": ["Another structure of this formula, one built by analogy with a form of CaCd₂, in space group Imma, lies 2 meV per atom above the crystal, which counts as a tie, and has nearly the same volume.", "No lower state came from starting with parallel or opposed spins."]}, "run_times": {"relaxation_and_ground_state": ["Our DFT code, r²SCAN single point, 9 runs: from 4 s (3 atoms, 480 k-points, light settings) to 17 s (6 atoms, 240 k-points, spin-polarised, light settings) on 4 vCPUs (Intel Xeon), summing to 74 s.", "Our DFT code, r²SCAN relaxation (3 atoms, 704 k-points, 5 steps): 10 s on 4 vCPUs (Intel Xeon).", "Our DFT code, r²SCAN relaxation (3 atoms, 3,724 k-points, 5 steps): 20 s on 16 vCPUs (Intel Xeon).", "Our DFT code, r²SCAN single point with band energies (3 atoms, 704 k-points, bands at 230 k-points): 7 s on 4 vCPUs (Intel Xeon).", "Our DFT code, r²SCAN single point with density of states (3 atoms, 2,304 k-points): 13 s on 4 vCPUs (Intel Xeon).", "Our DFT code, r²SCAN+SOC single point with density of states (3 atoms, 2,304 k-points): 31 s on 16 vCPUs (Intel Xeon).", "Together these used 21 vCPU-minutes."]}}